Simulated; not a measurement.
{"formula": "KLi2BO3", "space_group": "Pnma", "property": "electric field gradients and quadrupole couplings", "method": {"name": "r²SCAN", "program": "dft", "known_error": "In our tests on 74 crystals, 83 quadrupole couplings of various elements lay typically 10% from the measured ones, and within 25% four times in five, though small ones can be far off."}, "notes": ["The gradients are for atoms at rest. Vzz is the tensor's principal value of largest size. A coupling is the size of eQVzz/h, for the isotope's tabulated quadrupole moment Q (Stone, IAEA, INDC(NDS)-0833, 2021). A site's number counts its element's sites in the structure's order.", "The remaining notes are on the crystal's structure and ground state.", "The gap in r²SCAN is typically 20 to 30% too narrow, by our tests."], "caution": "Some of these results are doubtful; see the notes after them.", "values": {"sites": {"K": {"Vzz_1e21_V_per_m2": -1.68, "asymmetry": 0.0, "isotope": "39K", "quadrupole_coupling_size_MHz": 2.44, "highest_NQR_line_MHz": 1.22}, "Li": {"Vzz_1e21_V_per_m2": 0.23, "asymmetry": 0.96, "isotope": "7Li", "quadrupole_coupling_size_MHz": 0.223, "highest_NQR_line_MHz": 0.127}, "B": {"Vzz_1e21_V_per_m2": 2.63, "asymmetry": 0.14, "Vzz_axis": "at 90° to its shortest bond (to O)", "isotope": "11B", "quadrupole_coupling_size_MHz": 2.58, "highest_NQR_line_MHz": 1.3}, "O1": {"Vzz_1e21_V_per_m2": -5.06, "asymmetry": 0.96, "isotope": "17O", "quadrupole_coupling_size_MHz": 3.13, "highest_NQR_line_MHz": 0.835}, "O2": {"Vzz_1e21_V_per_m2": -6.61, "asymmetry": 0.43, "isotope": "17O", "quadrupole_coupling_size_MHz": 4.09, "highest_NQR_line_MHz": 1.19}}}, "structure": {"cell": {"a": 7.924, "b": 6.382, "c": 6.433}, "sites": [["K", "4c", 0.0061, 0.25, 0.1042], ["Li", "8d", 0.1402, 0.0398, 0.5344], ["B", "4c", 0.3454, 0.25, 0.8292], ["O", "4c", 0.4621, 0.25, 0.9924], ["O", "8d", 0.2111, 0.5597, 0.2571]], "relaxed_in": "r²SCAN", "starting_structure": "a measured one from the Crystallography Open Database"}, "ground_state": {"method": "r²SCAN", "program": "dft", "energy_above_hull_meV_per_atom": 0, "magnetic_order": "none"}, "notes_on_the_results": {"notes": ["Among the atoms of B, Vzz lies along 2 different directions.", "By Löwdin's projections, B's p orbital along the axis of Vzz holds 0.63 electrons, and the two across it 0.66 each on average. These counts move charge from anions to cations, so they compare only between sites with like neighbours, and to about 0.03 electron. In our tests an imbalance of under 0.2 electron followed the gradient poorly.", "Where the asymmetry is near 1, Vzz's sign and axis say little."]}, "run_times": {"this_property": ["r²SCAN single point with electric field gradients (28 atoms, 120 k-points): 6 s on 16 vCPUs (AMD EPYC).", "r²SCAN single point (28 atoms, 120 k-points): 9 s on 16 vCPUs (AMD EPYC).", "Together these used 4.0 vCPU-minutes."]}}